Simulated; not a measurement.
{"formula": "Li2AuIn", "space_group": "F-43m", "property": "Seebeck coefficient against doping and temperature", "of": {"carriers": "holes"}, "method": {"name": "Boltzmann equation at a constant relaxation time, on HSE06's bands with spin–orbit coupling, as our own script fitted them to its levels and r²SCAN's", "program": "The DFT code and BoltzTraP2 26.3.1", "known_error": "In our tests on five undoped semimetals at 300 K, it had the wrong sign in two, and missed the measured coefficients by 8 to 79 μV/K, while it gave another, Fe₂VAl, a false gap of about 1 eV. In later tests with the DFT code on ScAs and WSi₂, whose bands overlap by over 1 eV, it had the right signs, and missed their small coefficients by up to 7 μV/K. Our only test on a doped crystal whose bands overlap by over 0.1 eV in r²SCAN was Cu₃SbSe₄, which is really a semiconductor, and there it missed measured coefficients by up to 370 μV/K."}, "notes": ["Each mass is that of one parabolic band with as many holes and the same conductivity or Seebeck coefficient. Those are of the holes alone, and count the undoped crystal's own among them. The Seebeck mass is null where no such band was found.", "While one sign of carrier conducts, the coefficient depends on how the relaxation time changes with energy, and not on its length. The second set of values has scattering in proportion to the density of states, which in doped crystals missed measurements by more, nearly always falling short, and sometimes had the wrong sign. Among undoped semimetals it had the measured sign in CoSi, NbP, NbAs, TaAs and ScAs, but on r²SCAN's bands not in Fe₂VAl.", "Doping only moves the Fermi level in the static crystal's bands, which is crude at 10²¹ per cm³. Phonon drag and polarons are left out, and whether the crystal can be so doped or so heated isn't calculated."], "caution": "Some of these results are doubtful; see the notes after them.", "values": {"net_doping_per_cm3": [1e+18, 1e+19, 1e+20, 1e+21], "seebeck_coefficient_microvolt_per_K": {"300 K": [0, 0, 0, 0], "600 K": [0, 0, 0, -1], "900 K": [-1, -1, -1, -1]}, "seebeck_coefficient_with_scattering_by_density_of_states_microvolt_per_K": {"300 K": [-2, -2, -2, -2], "600 K": [-4, -4, -4, -4], "900 K": [-5, -5, -5, -6]}, "conductivity_over_relaxation_time_1e18_per_ohm_m_s": {"300 K": [1200, 1200, 1200, 1200], "600 K": [1200, 1200, 1200, 1200], "900 K": [1200, 1200, 1200, 1200]}, "undoped_seebeck_coefficient_microvolt_per_K": {"300 K": 0, "600 K": 0, "900 K": -1}, "undoped_seebeck_coefficient_with_scattering_by_density_of_states_microvolt_per_K": {"300 K": -2, "600 K": -4, "900 K": -5}, "undoped_conductivity_over_relaxation_time_1e18_per_ohm_m_s": {"300 K": 1200, "600 K": 1200, "900 K": 1200}, "undoped_carriers_of_each_sign_per_cm3": {"300 K": 1.1e+22, "600 K": 1.1e+22, "900 K": 1.1e+22}, "fermi_level_below_the_valence_band_top_eV": {"300 K": [4.02, 4.03, 4.03, 4.09], "600 K": [4.02, 4.02, 4.03, 4.09], "900 K": [4.02, 4.02, 4.03, 4.08]}, "conductivity_mass_in_electron_masses": {"300 K": [0.41, 0.41, 0.41, 0.42], "600 K": [0.41, 0.41, 0.41, 0.42], "900 K": [0.41, 0.41, 0.41, 0.42]}, "seebeck_mass_in_electron_masses": {"300 K": [null, null, null, null], "600 K": [null, null, null, null], "900 K": [0.24, 0.24, null, null]}, "overlap_of_these_bands_eV": 5.43}, "structure": {"cell": {"a": 6.478}, "sites": [["Li", "4a", 0, 0, 0], ["Li", "4c", 0.25, 0.25, 0.25], ["Au", "4b", 0.5, 0.5, 0.5], ["In", "4d", 0.75, 0.75, 0.75]], "relaxed_in": "r²SCAN", "starting_structure": "a measured one from the Crystallography Open Database"}, "ground_state": {"method": "r²SCAN", "program": "dft", "energy_above_hull_meV_per_atom": 0, "magnetic_order": "none"}, "notes_on_the_results": {"notes": ["The bands are r²SCAN's, corrected by a fit to HSE06's own levels at 78 k-points. Near the edges the fit misses a point that is left out of it by about 16 meV, on average.", "The bands have an overlap of 5.43 eV, against an overlap of 5.09 eV in r²SCAN with spin–orbit coupling. A narrow gap or an overlap can change much with the method, and these results with it.", "Within 0.3 eV of their top, the valence bands have maxima at Γ (one valley).", "BoltzTraP2 interpolated the bands from 636 k-points that symmetry leaves distinct, and misses further points in and around the overlap by about 3 meV.", "If the real crystal has a gap, even HSE06 may leave it too narrow or closed, since the structure was relaxed without one, which can move the bonds that set it.", "The undoped crystal's own electrons and holes change the coefficient by 10 μV/K or more up to 10²⁰ per cm³ at 300 K, up to 10²¹ at 600 K and up to 10²¹ at 900 K, and the second set's often at heavier doping and lower temperature too. Those values, of which some even have their sign reversed, hang on the overlap, and on giving electrons and holes the same relaxation time.", "The undoped values hang on the overlap, and the coefficient above all on the assumption that electrons and holes have the same relaxation time.", "No doping that was calculated gives the coefficient the carriers' own sign, so they have no power factor."]}, "run_times": {"this_property": ["r²SCAN+SOC single point with band energies, 4 runs (4 atoms, 9×9×9 k-mesh): from 11 s (bands at 10 k-points) to 18 s (bands at 29 k-points) on 4 vCPUs, summing to 58 s.", "r²SCAN+SOC single point with band energies, 3 runs (4 atoms, 9×9×9 k-mesh): from 10 s (bands at 136 k-points) to 15 s (bands at 242 k-points) on 16 vCPUs (AMD EPYC), summing to 36 s.", "Gaussian-process model of a hybrid's correction to the bands, 4 runs: 2 to 3 s each on 4 vCPUs (AMD EPYC), summing to 9 s.", "HSE06+SOC single point with band energies, 3 runs (4 atoms, 5×5×5 k-mesh, light settings): from 29 s (bands at 20 k-points) to 50 s (bands at 28 k-points) on 16 vCPUs (AMD EPYC), summing to 2.0 min.", "BoltzTraP2, band interpolation and Boltzmann transport (4 atoms, 14 bands, 636 irreducible k-points): 40 s on 4 vCPUs (AMD EPYC).", "BoltzTraP2, band interpolation and search for valleys (4 atoms, 14 bands, 636 irreducible k-points): 31 s on 4 vCPUs (AMD EPYC).", "Together these used 50 vCPU-minutes."]}}